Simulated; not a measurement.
{"property": "capture of carriers at a defect's level", "host": "Hf₀.₅Zr₀.₅O₂ in hafnia's polar orthorhombic form, with Hf and Zr in alternate (001) planes", "formula": "HfZrO4", "space_group": "Pc", "defect": "Sb on a site of Hf", "symbol": "Sb_Hf", "level": "(0/-1)", "series": ["Capture at the levels of Sb_Hf in Hf₀.₅Zr₀.₅O₂ in hafnia's polar orthorhombic form, with Hf and Zr in alternate (001) planes", "Capture at the (0/-1) level of Sb_Hf in Hf₀.₅Zr₀.₅O₂ in hafnia's polar orthorhombic form, with Hf and Zr in alternate (001) planes, alone and with a neighbouring defect", "Capture at the (0/-1) level of defects on a site of Hf in Hf₀.₅Zr₀.₅O₂ in hafnia's polar orthorhombic form, with Hf and Zr in alternate (001) planes", "Capture at the (0/-1) level of Sb on a cation's site, in several hosts"], "method": "Every value is calculated by DFT, and not measured, in our plane-wave PAW DFT code. Each is under its method's name: the screened hybrid HSE06; DD-r²SCAN, which is r²SCAN with a share of 1/ε∞ = 0.205 of unscreened exact exchange; the middle-range hybrid HISS; or plain r²SCAN, whose gap is too narrow. The cell has 144 sites, on r²SCAN's lattice, with one mean-value k-point and smooth cutoffs centred on 510 eV (HSE06 and HISS) and 540 eV (DD-r²SCAN and r²SCAN). Each charge's start came from a search of many sites, shapes and spins in r²SCAN and HSE06. HSE06 relaxed those starts. To find two states that a downhill path joins, one charge's structure is then given the other charge and relaxed. Each method relaxed both states at those spins, and followed each along the line through the minima, with closed shells kept unpolarised. Lower electronic states were searched for at both minima's structures, and not at the other points. The points take a looser SCF tolerance than the default, which moved a test's energy by under 0.2 meV. Where the carrier leaves its orbital on the defect, the difference of the two curves is extended as a straight line. Levels have Kumagai and Oba's correction (Phys. Rev. B 89, 195205), and count from that method's own band edges. The ions beyond the cell are added, as a second vibration that a point charge displaces, to the relaxation energies, Huang–Rhys factors, light, barriers and cross-sections. Cross-sections follow Alkauskas, Yan and Van de Walle (Phys. Rev. B 90, 075202), on each method's anharmonic curves. All take HSE06's electron–phonon coupling with the bands within 26 meV of the edge, uncorrected for the cell's charge, and a point charge's Sommerfeld factor at HSE06's harmonic mean mass. That analysis is by our own code. There is no spin–orbit coupling, dispersion term, vibrational entropy or narrowing of the gap by vibrations.", "lab_check": {"result": "This kind missed most of the marks that were set before it was compared with measurements. Only its levels passed. The figures are HSE06's, mostly for Si, Ge and GaN, and no gate oxide or silicon nitride was checked.", "levels": "Passed in HSE06 and DD-r²SCAN, and missed in the other two. 55 of 57 were found, and missed by 0.13 eV on average (10% of the gap), and by up to 0.67. DD-r²SCAN's missed by 0.13, HISS's by 0.18 and r²SCAN's by 0.28. Differences within a host missed by 0.14 eV, which is 90% of their mean size, though those over 0.2 eV had the right sign in 93% of pairs. The only three in oxides (Ga₂O₃ and ZnO) were all about 0.4 eV too shallow (34 to 71% of their depth). HSE06's gaps of GaN and AlN are 8% too narrow, and the other hybrids' 5 to 16% too wide. Oxides' gaps may be further off.", "relaxation_energies": "Missed. 20 were too large by 0.17 eV on average (53% of the measured mean), as an offset and not a factor, and the other hybrids' were larger still. In GaN about 0.07 eV of that comes from how the measured ones are defined. Changes within a host were good to 28%, and those over 0.1 eV had the right sign in 96% of pairs. Ten phonon energies were 37% too low, largely as they leave out the ions beyond the cell.", "light": "Missed. All 16 energies were too low, by 0.45 eV on average (17%; DD-r²SCAN's missed by 12% and HISS's by 11%) and by up to 1.3 in ZnO, though changes over 0.2 eV within a host all had the right sign. Ten widths in GaN were within 11% on average, but their order was unreliable.", "cross_sections": "Missed badly. 30 of 44 got a value. The 16 that release under three times their relaxation energy were off by a median factor of 10, and by up to 10⁵. The other 14 were off by a median factor of about 6,000, and by up to 10¹⁰ or more, nearly all too low, as were all 7 at attractive centres.", "barriers": "Missed. The cross-sections' own had a value for only 11, which missed by 0.02 eV on average, or as much as their size. Of the 16 classical barriers on the curves, 8 were under 0.1 eV, and the rest were 0.12 to 2.3 eV. So a high barrier or a small cross-section here doesn't show that the real capture is slow."}, "known_error": "A random sample, of 69 levels of 25 defects, was repeated in HSE06 in a cell about twice as large, at one k-point. In gaps over 2 eV the levels moved by 0.3% of the gap on average, the relaxation energies by 1.5% of their mean and the barriers by 5% of theirs. In narrower gaps those were 1.3%, 7% and 27%, the last mostly in a few cases. Cross-sections typically moved under twofold, but at worst by over 10⁵ (in Ge). By the later, fuller set of those repeats, about one in nine distances between the minima, and one in seven Huang–Rhys factors, moved by 10% or more. Searching 26 crossings in all coordinates changed their barriers by about 20% of their mean, and lowered 5 by over 0.1 eV. In a small cell, VASP's HSE06 repeated 172 sums of the two relaxation energies to 0.3% of their mean in the wider gaps, and to 0.5% in the narrower. In one more it ended in another electronic state, and was 55% higher. A barrier that rests on an extended curve is rough. Searching 47 defects again, with three times the random moves, found a state that was over 0.1 eV lower at 5 of their 154 stable charges (3%), all in oxides.", "definitions": "Q is the mass-weighted distance along the straight line from the higher charge's minimum (x = 0) to the lower's (x = 1). A charge's relaxation energy is its energy at the other's structure above its own minimum. Its phonon energy is from the cell's curvature along Q about that minimum, and its Huang–Rhys factor counts the phonons in its relaxation. A barrier on the curves is the least classical energy at which the two states meet, with the carrier at its band's edge. Tunnelling or a crossing off the line can make a real activation energy far lower, and a repulsive centre's field adds to it. Marcus's is (released − λ)²/4λ, for the mean relaxation energy λ, where the two are within twofold. A capture is inverted if it releases more than the final charge's relaxation energy. Light's energies are vertical ones, between the level and that band's edge. They're given where they lie in the gap and both charges keep the carrier on the defect, and don't show that it glows. A width is at half height, for a Gaussian. It takes one vibration along the line for all those in the cell, and so is narrower than they would give wherever soft and stiff ones both take part. A cross-section is for direct capture by many phonons alone, into one final structure, and is the coefficient over √(3kT/m), with the density-of-states mass. It leaves out capture through excited or hydrogen-like states, other vibrations, Auger capture and light, so a real one can be far larger. The carrier is taken to be in its band, though many oxides trap holes by themselves. A host's atom between the sites, with an empty site beside it, has sometimes just swung aside by about 1 Å, with its bonds whole. A small v is a vacancy.", "notes_with_values_in_HSE06_unless_they_name_another_method": ["In this host HSE06 traps a hole with no defect, about 0.35 eV from its band's edge. So a defect binds one only by as much as its level is deeper than that.", "Some of these results are doubtful; see the notes after them."], "band_gap_eV": {"HSE06": 5.62, "DD-r²SCAN": 6.33, "HISS": 6.49, "r²SCAN": 4.47}, "level_above_valence_band_eV": {"HSE06": 2.9, "DD-r²SCAN": 3.34, "HISS": 3.51, "r²SCAN": 2.23}, "distance_between_the_minima_u½Å": {"HSE06": 2.13, "DD-r²SCAN": 2.29, "HISS": 2.33, "r²SCAN": 2.03}, "longest_move_of_an_atom_Å": {"HSE06": 0.19, "DD-r²SCAN": 0.19, "HISS": 0.19, "r²SCAN": 0.19}, "part_of_each_relaxation_energy_from_ions_beyond_the_cell_eV": 0.29, "states": [{"charge": 0, "net_spin_μB": 1, "structure_in_HSE06": "One Sb lies on a 7-fold site of Hf, with 7 O at 2.02 to 2.59 Å.", "relaxation_energy_eV": {"HSE06": 1.13, "DD-r²SCAN": 1.2, "HISS": 1.28, "r²SCAN": 1.03}, "phonon_energy_meV": {"HSE06": 42, "DD-r²SCAN": 41, "HISS": 42, "r²SCAN": 41}, "Huang_Rhys_factor": {"HSE06": 24.0, "DD-r²SCAN": 26.0, "HISS": 27.0, "r²SCAN": 22.0}}, {"charge": -1, "net_spin_μB": 0, "structure_in_HSE06": "One Sb lies on a 7-fold site of Hf, with 7 O at 2.06 to 2.67 Å.", "relaxation_energy_eV": {"HSE06": 1.19, "DD-r²SCAN": 1.26, "HISS": 1.35, "r²SCAN": 1.08}, "phonon_energy_meV": {"HSE06": 40, "DD-r²SCAN": 38, "HISS": 39, "r²SCAN": 39}, "Huang_Rhys_factor": {"HSE06": 26.0, "DD-r²SCAN": 29.0, "HISS": 31.0, "r²SCAN": 23.0}}], "electron_capture": {"reaction": "Sb_Hf(0) + e⁻ → Sb_Hf(-1)", "centre": "neutral", "energy_released_eV": {"HSE06": 2.72, "DD-r²SCAN": 2.99, "HISS": 2.98, "r²SCAN": 2.24}, "Marcus's_barrier_eV": {"HSE06": 0.52, "DD-r²SCAN": 0.63, "HISS": 0.53, "r²SCAN": 0.33}, "emitted_light_eV": {"HSE06": 1.53, "DD-r²SCAN": 1.74, "HISS": 1.63, "r²SCAN": 1.16}, "its_width_at_0_K_eV": {"HSE06": 0.58, "DD-r²SCAN": 0.59, "HISS": 0.61, "r²SCAN": 0.55}, "absorbed_light_that_frees_the_carrier_eV": {"HSE06": 3.85, "DD-r²SCAN": 4.19, "HISS": 4.27, "r²SCAN": 3.26}, "direct_multiphonon_cross_section_at_300_K_cm²": {"HSE06": 5.7e-21, "DD-r²SCAN": 3.4e-22, "HISS": 3.6e-21, "r²SCAN": 2.5e-19}, "its_range_among_the_hybrids_in_decades": 1.2, "in_HSE06": {"coupling_eV_per_u½Å": 0.006, "coupling_taken_at": "Sb_Hf(-1)", "Sommerfeld_factor_at_300_K": 1.0, "coefficient_at_300_K_cm³_per_s": 4.9e-14, "cross_section_cm²": {"150 K": 1.5e-21, "450 K": 2.8e-20}, "its_activation_energy_near_300_K_eV": 0.09}}, "hole_capture": {"reaction": "Sb_Hf(-1) + h⁺ → Sb_Hf(0)", "centre": "attractive", "energy_released_eV": {"HSE06": 2.9, "DD-r²SCAN": 3.34, "HISS": 3.51, "r²SCAN": 2.23}, "Marcus's_barrier_eV": {"HSE06": 0.65, "DD-r²SCAN": 0.91, "HISS": 0.91, "r²SCAN": 0.33}, "emitted_light_eV": {"HSE06": 1.77, "DD-r²SCAN": 2.14, "HISS": 2.23, "r²SCAN": 1.21}, "its_width_at_0_K_eV": {"HSE06": 0.54, "DD-r²SCAN": 0.55, "HISS": 0.57, "r²SCAN": 0.52}, "absorbed_light_that_frees_the_carrier_eV": {"HSE06": 4.09, "DD-r²SCAN": 4.6, "HISS": 4.86, "r²SCAN": 3.31}, "doubts_on_the_cross_section": "An attractive centre often captures much faster through its hydrogen-like states.", "direct_multiphonon_cross_section_at_300_K_cm²": {"HSE06": 2.8e-22, "DD-r²SCAN": "under 1e-24", "HISS": "under 1e-24", "r²SCAN": 6.3e-19}, "in_HSE06": {"coupling_eV_per_u½Å": 0.006, "coupling_taken_at": "Sb_Hf(0)", "Sommerfeld_factor_at_300_K": 9.0, "coefficient_at_300_K_cm³_per_s": 2.1e-15, "cross_section_cm²": {"150 K": 6.3e-23, "450 K": 2.1e-21}, "its_activation_energy_near_300_K_eV": 0.1}}, "agreement_between_methods": {"the_level_lies": {"in the gap's upper half": "HSE06, DD-r²SCAN and HISS", "in the gap's lower half": "r²SCAN"}, "the_lower_barrier_on_the_curves_is": {"the electron's": "HSE06, DD-r²SCAN, HISS and r²SCAN"}, "the_electron's_capture_is": {"inverted": "HSE06, DD-r²SCAN, HISS and r²SCAN"}, "the_hole's_capture_is": {"inverted": "HSE06, DD-r²SCAN, HISS and r²SCAN"}, "range_of_λ_among_the_hybrids_as_percent_of_its_mean": 13}, "atoms_in_HSE06": {"orbital_that_takes_the_carrier": "By Löwdin's projections at x = 0.5 and one k-point, which can make like atoms differ, it has 40% on Sb1 (mostly s), 10% on O2 (mostly p), 9% on O4 (mostly p), 6% on O6 (mostly p) and 5% on O3 (mostly p), and 2% on the half of the atoms that is furthest from the defect.", "bonds_and_near_distances_that_change_most_Å_from_0_to_-1": ["O6–Sb1 2.335 → 2.569", "O5–Sb1 2.209 → 2.401", "Sb1–O4 2.166 → 2.355", "Zr2–O4 2.266 → 2.157", "Hf1–O6 2.195 → 2.108", "Zr1–O2 2.171 → 2.109"], "columns": "atom | place at x = 0, in Å from the defect's middle | move to x = 1, in Å | moments at x = 0 and 1, in μB | Bader charges likewise", "nearest_atoms": ["Sb1 | 0.00 0.00 0.00 | -0.04 0.08 -0.04 | 0.33 0.00 | 2.54 2.10", "O1 | 0.46 0.93 1.73 | 0.02 0.01 0.03 | 0.03 0.00 | -1.35 -1.36", "O2 | -0.94 1.64 -0.78 | 0.01 0.15 -0.01 | 0.12 0.00 | -1.33 -1.37", "O3 | 1.69 0.91 -0.79 | 0.04 0.03 -0.04 | 0.06 0.00 | -1.35 -1.37", "O4 | -1.46 -1.09 1.17 | -0.11 -0.07 0.09 | 0.11 0.00 | -1.34 -1.36", "O5 | 1.21 -1.43 1.18 | 0.03 -0.08 0.06 | 0.05 0.00 | -1.36 -1.37", "O6 | 1.05 -1.53 -1.41 | 0.12 -0.13 -0.08 | 0.09 0.00 | -1.36 -1.37", "O7 | -1.77 -1.21 -1.45 | -0.06 -0.07 -0.04 | 0.04 0.00 | -1.35 -1.35", "Hf1 | 2.57 -2.45 -0.12 | 0.00 0.01 0.00 | 0.01 0.00 | 2.78 2.77", "Zr1 | -0.39 2.60 -2.64 | -0.01 0.01 0.00 | 0.01 0.00 | 2.74 2.73", "Zr2 | -3.04 -0.09 2.44 | 0.00 -0.02 -0.01 | 0.01 0.00 | 2.74 2.73"]}, "curves_in_HSE06": {"columns": "x | Q in u½Å | the cell's energy in eV above its own minimum, of Sb_Hf(0) | of Sb_Hf(-1). Brackets mark a point that the curve leaves out, as one charge's electrons are changing their state there or before it, and a dash one that wasn't obtained.", "points": ["-1.58 | -3.36 | 2.543 | (5.311)", "-1.16 | -2.47 | 1.398 | (4.063)", "-0.77 | -1.65 | 0.612 | 2.848", "-0.39 | -0.84 | 0.152 | 1.774", "0.00 | 0.00 | 0.000 | 0.909", "0.25 | 0.53 | 0.058 | 0.507", "0.50 | 1.06 | 0.224 | 0.223", "0.75 | 1.60 | 0.489 | 0.055", "1.00 | 2.13 | 0.844 | 0.000", "1.40 | 2.98 | 1.576 | 0.133", "1.85 | 3.94 | 2.613 | 0.588", "2.32 | 4.95 | 3.889 | 1.386", "2.84 | 6.04 | (5.335) | 2.585"]}, "host_crystal": {"primitive_cell_Å": ["0.0000 5.0511 0.0000", "-0.0077 0.0000 5.0781", "5.2654 0.0000 -0.0080"], "supercell_matrix": [[-2, 1, -1], [1, -2, -1], [-1, -2, 1]], "nearest_image_Å": 12.5, "means_over_directions_in_r²SCAN": {"optical_permittivity": 4.88, "static_permittivity": 23.6, "mean_longitudinal_optical_phonon_meV": 83}, "masses_of_one_band_and_valley_in_HSE06": {"electron": {"density_of_states": 1.8, "harmonic_mean": 1.8}, "hole": {"density_of_states": 2.5, "harmonic_mean": 1.7}}}, "notes_on_the_results": {"notes_with_values_in_HSE06_unless_they_name_another_method": ["Sb_Hf(0) is never the lowest charge (a negative U), by at least 0.35 eV: +1 and -1 are equal at 3.25 eV from the valence band's edge."]}, "run_times": ["HSE06 relaxation and search for lower electronic states in our DFT code, 3 runs (144 atoms): 27 to 29 s each on one H100.", "HSE06 in our DFT code: both charges' relaxations, the points of both curves, and the searches for lower electronic states (144 atoms): 202 s on one H100.", "HSE06 relaxation of the perfect supercell, and band edges in the primitive cell, in our DFT code (144 atoms): 24 s on one H200.", "HSE06 electron–phonon couplings with the band edges in our DFT code (144 atoms): 142 s on one H100.", "DD-r²SCAN in our DFT code: both charges' relaxations, the points of both curves, and the searches for lower electronic states (144 atoms): 300 s on one H100.", "DD-r²SCAN relaxation of the perfect supercell, and band edges in the primitive cell, in our DFT code (144 atoms): 24 s on one H200.", "HISS in our DFT code: both charges' relaxations, the points of both curves, and the searches for lower electronic states (144 atoms): 258 s on one H100.", "HISS relaxation of the perfect supercell, and band edges in the primitive cell, in our DFT code (144 atoms): 34 s on one H200.", "r²SCAN in our DFT code: both charges' relaxations, the points of both curves, and the searches for lower electronic states (144 atoms): 586 s on 32 vCPUs (AMD EPYC).", "r²SCAN relaxation of the perfect supercell, and band edges in the primitive cell, in our DFT code (144 atoms): 17 s on 32 vCPUs (AMD EPYC)."]}